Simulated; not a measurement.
{"formula": "Sr2Bi2O7", "space_group": "Imma", "property": "point defect", "of": {"defect": "Cl on O's site", "site": ["O", "8h", 0, 0.0949, 0.2747]}, "method": {"name": "HSE06 supercell at one k-point, with the atoms held where r²SCAN left them after a search in PBEsol, and corrected for its size", "program": "VASP 6.6.1, with our DFT code for the band gap and the permittivities, and pydefect 0.10.1 for the correction"}, "notes": ["Only the nearest neighbours are listed, so longer bonds may be left out.", "A shallow level's depth isn't the hybrid's own, since the model takes its mass and permittivity from the study in r²SCAN."], "caution": "Some of these results are doubtful; see the notes after them.", "structure": {"cell": {"a": 7.814, "b": 10.811, "c": 7.892}, "sites": [["Sr", "4a", 0, 0, 0], ["Sr", "4c", 0.25, 0.25, 0.25], ["Bi", "4b", 0, 0, 0.5], ["Bi", "4d", 0.25, 0.25, 0.75], ["O", "4e", 0, 0.25, 0.8526], ["O", "8h", 0, 0.0949, 0.2747], ["O", "16j", 0.2115, 0.1185, 0.5599]], "relaxed_in": "r²SCAN", "starting_structure": "a guess, made by putting other elements into another crystal's structure, and relaxing or resizing it with learned potentials"}, "values": {"host_band_gap_eV": 1.67, "stable_charges": [1, 0], "further_charges_may_be_stable": true, "transition_levels": [{"charges": "+1/0", "above_valence_band_eV": 1.66, "below_conduction_band_eV": 0.01, "kind": "shallow donor"}]}, "ground_state": {"method": "r²SCAN", "program": "our DFT code", "energy_above_hull_meV_per_atom": 0, "magnetic_order": "none"}, "notes_on_the_results": {"notes": ["Charges from +1 to −1 were calculated, in a supercell of 88 atoms whose images lie 11.1 Å apart. There, at one mean-value k-point, away from Γ, VASP relaxed 13 defect structures with PBEsol, and then, with r²SCAN, the best at each charge that the defect held. A relaxation stops, often at its first step in the second functional, once it is predicted to gain under 4 meV more in the first or 8 meV in the second, and that gain is counted. One that runs out of steps may have up to 50 meV left. The size correction (after Kumagai and Oba) uses a static permittivity of 15 to 24 by axis. Of three sites it is on the one that is lowest at a charge of +1, by 0.44 and 0.64 eV in PBEsol. Its other charges were started only there, and on another site its levels may differ.", "VASP then ran HSE06 on two of the defect's structures and on the perfect cell, with the atoms held. Those are the states that were stable in r²SCAN or might become so, and the hybrid hasn't tested any other charge. The valence-band top is the perfect cell's highest level, moved by r²SCAN's step from its k-point to the true top, and the gap of 1.7 eV is HSE06's by our DFT code. These values leave out spin–orbit coupling, which widens the ground state's gap by 0.04 eV.", "As the Fermi level rises through the gap, the defect's charge goes from +1 to 0. (+1/0) is shallow: no deeper state of its electron was found, and a hydrogen-like model with a calculated band mass of 0.3 free-electron masses binds it by roughly 0.013 eV. No negative state was found to be stable in the gap.", "Counting from the valence-band top, the study from r²SCAN's energies, in the same gap, has (+1/0) shallow, about 0.013 eV from the conduction-band bottom by a hydrogen-like model.", "At a charge of +1, it has 1 Bi at 2.56 Å, 3 Sr at 2.68 to 2.79 Å and 2 O at 2.94 Å, where O had 1 Bi at 2.05 Å, 3 Sr at 2.40 to 2.58 Å and 2 O at 2.80 Å.", "In HSE06 some of the charge is in a band at a charge of 0, so that state is left out.", "At a charge of −1 the extra electrons spread widely from each of the search's usual starting structures that settled in PBEsol, whose conduction band lies too low. So four distorted starting structures were relaxed again at a k-point where that band lies 0.67 eV higher. The lowest structure that kept those electrons localised was relaxed in r²SCAN at the usual k-point, but gave no such state there. A DX centre isn't ruled out.", "These further numbers aren't settled. A state at a charge of 0 isn't counted, since some of the charge is in a band. If it is counted, then by HSE06's own states, at +1 and 0, (+1/0) lies 0.21 eV inside the conduction band. The energy of so spread an electron depends on the cell. At its one k-point, the perfect crystal's lowest empty level lies 0.48 eV above the conduction-band bottom, and the electron gains up to 0.10 eV by exchange with itself.", "The remaining notes are on the crystal's structure and ground state.", "At its size, the gap in r²SCAN is typically 20 to 40% too narrow, by our tests, and can be under half the real one."], "on_the_method": {"known_error": "Twenty donors' levels were 0.13 eV from measured ones on average, but the eight deeper than 0.1 eV were 0.3 off and the worst 1.2."}}, "run_times": {"this_property": ["Our DFT code, r²SCAN single point (22 atoms, 3×3×3 k-mesh): 12 s on 4 vCPUs (AMD EPYC).", "Our DFT code, HSE06 single point with band energies (22 atoms, 48 k-points, bands at 3 k-points): 16 min on 16 vCPUs (AMD EPYC).", "Our DFT code, r²SCAN single point with band energies (22 atoms, 4×4×4 k-mesh, bands at 4 k-points): 23 s on 4 vCPUs (AMD EPYC).", "Our DFT code, r²SCAN DFPT Γ-point phonons, permittivity and Born charges with their ground state (22 atoms, 4×4×4 k-mesh, further k-points of its own for the field's response): 2.1 min on 16 vCPUs (AMD EPYC).", "pydefect, finite-size charge corrections, 14 runs: 2 to 4 s each on 4 vCPUs (AMD EPYC), summing to 44 s.", "Its runs, timed or not, include those on the perfect crystal, and the semilocal search for the defect's structures."]}}